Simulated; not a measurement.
{"formula": "Li2CePrO2Te2", "space_group": "P4mm", "property": "effective masses", "method": {"name": "r²SCAN without spin–orbit coupling or phonons, as the bare bands' conductivity masses, averaged over each edge's carriers at 300 K", "program": "Our DFT code and BoltzTraP2 26.3.1"}, "notes": ["A carrier's mass is the harmonic mean over directions.", "The distance to the next band is the least at one k-point, among the states within 0.1 eV of the edge.", "The masses are averaged over magnetic domains.", "Spin–orbit coupling on its heavy atoms can change the masses markedly.", "Real 4f levels, which are left out, can lie within the gap, and then take the place of a band edge.", "The moments are held in their order, which a real crystal may have lost at 300 K. Another order, even of nearly the same energy, can halve or double a heavy mass.", "Values are capped at 50 mₑ. A heavier mass is only rough, and the interpolation's noise can make it far too light.", "The magnetic cell is 4 times as large as the crystal's primitive cell. That folds the bands, so the next band can be the same one, brought from another wavevector.", "The remaining notes are on the crystal's structure and ground state.", "Pr is calculated as trivalent, with its 4f electrons held in the core, so their moment and levels are left out. Its PAW file is pslibrary's, regenerated with an added f projector that was set by agreement with VASP.", "The ground state leaves out spin–orbit coupling, which may narrow its gap.", "r²SCAN can choose the wrong magnetic order, or give one to a crystal that really has none."], "caution": "Some of these results are doubtful; see the notes after them.", "structure": {"cell": {"a": 4.197, "c": 9.65}, "sites": [["Li", "2c", 0.5, 0, 0], ["Ce", "1a", 0, 0, 0.3819], ["Pr", "1b", 0.5, 0.5, 0.6173], ["O", "2c", 0.5, 0, 0.4976], ["Te", "1a", 0, 0, 0.8146], ["Te", "1b", 0.5, 0.5, 0.1812]], "relaxed_in": "r²SCAN", "starting_structure": "a calculated one from the Open Quantum Materials Database"}, "values": {"electron_mass_mₑ": 9.9, "electron_masses_by_direction_mₑ": {"in the ab plane": 9.1, "along c": 12}, "electron_density_of_states_mass_mₑ": 9.1, "effective_density_of_conduction_states_at_300_K_per_cm3": 6.8e+20, "distance_to_the_next_conduction_band_of_its_spin_eV": 0.0, "hole_mass_mₑ": "over 50", "hole_masses_by_direction_mₑ": {"in the ab plane": "over 50", "along c": "over 50"}, "hole_density_of_states_mass_mₑ": 18, "effective_density_of_valence_states_at_300_K_per_cm3": 1.9e+21, "distance_to_the_next_valence_band_of_its_spin_eV": 0.01}, "ground_state": {"method": "r²SCAN", "program": "our DFT code", "energy_above_hull_meV_per_atom": 8, "magnetic_order_without_the_4f_moments_of_Pr": "antiferromagnetic", "kind_of_order_is_decided_in_this_method": false}, "notes_on_the_results": {"notes": ["Holes: 69 mₑ in the ab plane and 2200 along c, with a harmonic mean of 100. Their density-of-states mass, with all bands and valleys, is 17.6 mₑ. At the edge's own wavevector, the next band of its spin lies 0.07 eV lower. Among the states within 0.1 eV of the edge, that vertical distance falls to about 0.01 eV.", "HSE06 puts a band edge in another valley, so the masses may differ from these.", "The gap of these bands, 0.90 eV, is well under HSE06's, 2.71, so their edges may be other states than the real ones, or have other shapes.", "The conduction band may be cerium's 4f, which r²SCAN misplaces.", "The remaining notes are on the crystal's structure and ground state.", "r²SCAN leaves the 4f electron of trivalent Ce at the Fermi level, which can make an insulator a metal. A partly filled 4f shell has several states in r²SCAN, and a calculation can end in one that is up to 0.1 eV per atom above the lowest. Pr's filled 4f level can really lie above the anions' bands, and narrow the gap greatly.", "The magnetic order is undecided, since the states that were compared may fill their orbitals differently.", "Beside the open 4f shell of trivalent Ce, the gap in r²SCAN usually opens at the 4f levels, and one of this size was typically a third of HSE06's in our tests."], "on_the_method": {"known_error": "We have no test on magnets or on bands as narrow as its electrons' and holes', whose masses depend strongly on the functional, and whose real carriers often hop as small polarons."}}, "run_times": {"this_property": ["Our DFT code, r²SCAN single point with band energies, 5 runs (32 atoms, 72 k-points, spin-polarised): from 9.9 min (bands at 24 k-points) to 43 min (bands at 320 k-points) on 16 vCPUs, summing to 94 min.", "BoltzTraP2, band interpolation and Boltzmann transport (32 atoms, 22 bands, 232 irreducible k-points): 6 s on 4 vCPUs (AMD EPYC).", "Together these used 25 vCPU-hours."]}}